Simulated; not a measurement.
{"formula": "CuPtF6", "space_group": "P-1", "property": "orbital make-up of the electronic states", "method": {"name": "r²SCAN, with Löwdin's projections of the states", "program": "our DFT code", "known_error": "In our tests on 61 crystals, our DFT code and VASP agreed within 0.05 eV on a centre and 1 point on a share nine times in ten, but another choice of orbitals often changes a share by 10 to 60% of itself, and typically moves a centre by 0.1 eV, or by 0.3 for an early metal's d and 0.7 for a metal's p."}, "notes": ["Our DFT code projects the states on free atoms' orbitals, made orthogonal by Löwdin's method, and our own script averages over energy, so counts and shares are approximate.", "A shell's centre is the mean energy of the middle 80% of its filled states, over all its element's atoms, and its marks are the means around their 10% and 90% points. Its count includes its share of the bonds, so a formally empty shell has one too.", "What a shell has below the lowest energy that is counted, as in the 2s bands of N, O and F, is left out, so its count can be short.", "Energies are from the valence-band top, and states are counted down to −12 eV. A shell may have gaps between its marks, so its centre is a mean and needn't be a level. Weight in a distant band can pull a mark far out, and the centre too.", "The shares of the highest filled and the lowest empty state are means over any states that are degenerate with them. Those within 0.3 eV can differ, since a flatter band nearby can outweigh that state.", "The rest of the states lies in shells that aren't named, such as most elements' outer s, or in no orbital, as between the atoms. Most metals' empty p shells aren't projected on, so their neighbours' counts and shares take in part of that weight.", "These states are calculated without spin–orbit coupling, which would split Pt 5d.", "The remaining notes are on the crystal's structure and ground state.", "r²SCAN can choose the wrong magnetic order, or give one to a crystal that really has none."], "caution": "The crystal's structure or ground state is in some doubt; see the notes after the results.", "structure": {"cell": {"a": 4.918, "b": 4.906, "c": 9.628, "alpha": 75.81, "beta": 75.64, "gamma": 60.55}, "sites": [["Cu", "1a", 0, 0, 0], ["Cu", "1h", 0.5, 0.5, 0.5], ["Pt", "2i", 0.2242, 0.282, 0.2501], ["F", "2i", 0.0481, 0.3482, 0.8755], ["F", "2i", 0.147, 0.7527, 0.6261], ["F", "2i", 0.2015, 0.5519, 0.3749], ["F", "2i", 0.2561, 0.0017, 0.1266], ["F", "2i", 0.411, 0.6934, 0.8706], ["F", "2i", 0.4924, 0.9183, 0.3714]], "relaxed_in": "r²SCAN", "starting_structure": "a measured one from the Crystallography Open Database"}, "values": {"filled_shells": {"Cu 3d": {"electrons_per_atom": 9.1, "centre_eV": -2.22, "lower_mark_eV": -5.2, "upper_mark_eV": -0.6}, "Pt 5d": {"electrons_per_atom": 7.4, "centre_eV": -3.79, "lower_mark_eV": -7.4, "upper_mark_eV": -0.8}, "F 2p": {"electrons_per_atom": 5.6, "centre_eV": -4.36, "lower_mark_eV": -6.9, "upper_mark_eV": -1.8}}, "shares_within_0.3_eV_of_the_valence_band_top_percent": {"Cu 3d": 63, "F 2p": 25, "Pt 5d": 10, "the rest": 3}, "shares_within_0.3_eV_of_the_conduction_band_bottom_percent": {"Cu 3d": 68, "F 2p": 20, "Pt 5d": 8, "the rest": 4}, "shares_of_the_highest_filled_state_percent": {"Cu 3d": 52, "F 2p": 29, "Pt 5d": 17, "the rest": 2}, "shares_of_the_lowest_empty_state_percent": {"Cu 3d": 64, "F 2p": 19, "Pt 5d": 12, "the rest": 5}, "other_spins_edge_below_the_valence_band_top_eV": 0.47, "other_spins_edge_above_the_conduction_band_bottom_eV": 1.29, "top_and_bottom_have_opposite_spins": false}, "ground_state": {"method": "r²SCAN", "program": "our DFT code", "energy_above_hull_meV_per_atom": 0, "magnetic_order": "ferromagnetic", "kind_of_order_is_decided_in_this_method": false}, "notes_on_the_results": {"notes": ["The remaining notes are on the crystal's structure and ground state.", "The magnetic order is undecided, since the lowest states are too close to rank with confidence.", "Without a U, the gap in r²SCAN of a compound with moments on an open d shell can be several times too narrow."]}, "run_times": {"this_property": ["Our DFT code, r²SCAN single point with density of states (16 atoms, 196 k-points, 1,014-point k-mesh for the density of states, spin-polarised): 62 s on 16 vCPUs (AMD EPYC)."]}}